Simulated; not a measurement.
{"formula": "BaSe", "space_group": "Fm-3m", "property": "barrier to an ion's migration", "of": {"ion": "Se", "charge": -2, "mechanism": "vacancy", "path": "the easiest"}, "method": {"name": "HSE06 in a supercell, on paths from nudged elastic bands in the learned potential PET-MAD", "program": "The DFT code, with UPET 0.3.1 and ASE 3.30 for the paths", "known_error": "In our tests on 21 barriers of charged defects in insulators, nearly all of them vacancies, HSE06 missed the measured one by 0.16 eV on average and was too low in 17, where r²SCAN missed by 0.13 eV."}, "notes": ["The barrier is the least energy, above the lowest form of one isolated vacancy, at which the hops that were found join into an endless path. The energy to make the vacancy, its binding to other defects, and zero-point motion are left out.", "The potential's own figures and the size corrections come from structures that the learned potential PET-MAD relaxed and DFT didn't. The potential was trained on r²SCAN, and has no notion of charge.", "Each energy has its own size correction, for the strain between the defect and its periodic copies, which the potential finds in a cell of 324 atoms. By a sum over point charges, the charge's interaction with its copies makes the barrier too high by about 0.7 eV divided by the static permittivity, which wasn't calculated.", "HSE06 samples the supercell's whole zone with one special k-point.", "The search follows a limited number of forms and hops, and can miss a lower path.", "Fixed settings of the search for hops, unless a run says otherwise: BFGS relaxes the defect's forms to 0.015 eV/Å or for 150 steps, whichever comes first. Each hop is first relaxed halfway along, in up to 5 of the roomiest ways past the atoms in between. Only hops that may bear on a barrier, and a few more, get a band, by one of those ways. Another way gets one only if its middle lies below that band's top, so a lower way can be missed. A band starts with 5 to 9 images between its ends, and has springs of 1 eV/Å² and the improved tangent. FIRE moves it to 0.3 eV/Å or for 25 steps, and then, with its top image climbing and looser limits for the others, to 0.04 eV/Å or for 80 steps. A band that passes a resting place is split there. A top image that hasn't settled is then moved on its own, by BFGS. A hop is given up if its ends relax to other places, if over 0.12 eV/Å is left on its top image, or if an atom jumps over 2.2 Å between images. In a larger cell BFGS relaxes each form and saddle to 0.01 eV/Å or for 110 steps, with a saddle kept from moving along its unstable mode, or along its band if none is found. It counts as lost there if its fastest atom's distance to one of its 4 nearest neighbours changes by over 0.3 Å. Any band still running 120 minutes into the search is stopped, and so is any relaxation at 180 minutes.", "Fixed settings of the denser bands in PET-MAD: up to 12 hops that still have no saddle, and may decide the easiest path or the barrier that was asked for, get such bands from two starts, and keep the lower. Those have 7 to 35 images between their ends, whatever number the run has set, and springs of 5 eV/Å². FIRE moves them whole for up to 250 steps, and only then do their top images climb, by BFGS. They are given up 220 minutes into the search, and in this potential the search's other two limits on time are 180 minutes longer than usual.", "Fixed settings of DFT's correction of a hop: it takes up to 10 quasi-Newton steps, which start from the potential's force constants and move no atom over 0.2 Å. They end once the next is predicted to change the energy by under 0.02 eV, or 0.06 after the last that is allowed, and that change is added. A saddle whose first forces reach 0.15 eV/Å (rms) is also tested by a step off it, if any step is left. HSE06 takes its own such steps after the semilocal functional's, from that one's geometry and force constants wherever it has settled the cell.", "The remaining notes are on the crystal's structure and ground state.", "The gap in r²SCAN+rVV10 is typically 20 to 30% too narrow, by our tests."], "structure": {"cell": {"a": 6.609}, "sites": [["Ba", "4a", 0, 0, 0], ["Se", "4b", 0.5, 0.5, 0.5]], "relaxed_in": "r²SCAN+rVV10", "starting_structure": "a measured one from the Crystallography Open Database"}, "values": {"barrier_eV": 1.5, "path_crosses_the_crystal": "in all three directions", "hops_calculated_in_DFT": [{"between": "two Se sites", "length_Å": 4.67, "direction": "along ⟨110⟩", "saddle_above_the_lowest_form_eV": 1.5}], "neighbours_of_the_moving_ion": {"at_the_limiting_saddle": "2 Ba at 2.93 Å, 4 more Ba at 3.90 Å and 4 Se at 4.16 Å", "nearest_other_atom_there": "Ba at 5.37 Å", "nearest_Ba_there_had_they_not_moved": "2.34 Å", "nearest_Ba_when_it_is_on_its_lattice_site": "6 at 3.30 Å"}, "size_correction_in_the_barrier_eV": -0.1, "by_the_learned_potential_alone": {"barrier_eV": 1.62, "energies_along_the_limiting_hop_without_size_correction_eV": [0.0, 0.21, 0.7, 1.23, 1.61, 1.72, 1.64, 1.28, 0.73, 0.22, 0.0], "limiting_hop_bows_by_Å": 0.0}}, "ground_state": {"method": "r²SCAN+rVV10", "program": "dft", "energy_above_hull_meV_per_atom": 0, "magnetic_order": "none"}, "notes_on_the_results": {"notes": ["The supercell has 54 atoms and repeats every 14.0 Å, with the crystal's lattice held. The vacancy is made by removing Se²⁻, against a uniform background charge, so no polaron goes with it. The lattice is r²SCAN+rVV10's, and HSE06's own could give another barrier. Nothing is added to HSE06 for the dispersion forces that the ground state's method has. The potential has no notion of charge, so its own energies may be those of another charge.", "For comparison, r²SCAN+rVV10 by the DFT code puts the limiting saddle 1.55 eV above the same form of the vacancy, with the same correction for the cell's size, where HSE06 has 1.50. r²SCAN+rVV10's forces were already small for the saddle, which it left as the potential had relaxed it.", "On the vacancy as r²SCAN+rVV10 had relaxed it, HSE06 found forces of 0.03 eV/Å (rms), for which the change from relaxing, under 0.02 eV, was only estimated. On the saddle as the potential had relaxed it, HSE06 found forces of 0.06 eV/Å (rms), and took 1 step, which moved atoms by up to 0.04 Å.", "Of 2 candidate hops, the potential has a finished band for 1. Those with no finished band include one of 6.61 Å along ⟨100⟩, whose roughly relaxed middle lies at 6.78 eV.", "In the supercell the potential has 1.72 eV for the saddle that limits its own easiest path, and on the same structures, with no atom moved, a second potential, PET-OMat, has 1.87 eV."]}, "run_times": {"this_property": ["HSE06 single point, 4 runs: from 5 s (2 atoms, 4×4×4 k-mesh) to 2.6 min (53 atoms, 1 k-point, charged cell) on 16 vCPUs (Intel Xeon), summing to 6.7 min.", "r²SCAN+rVV10 single point, 4 runs: from 4 s (2 atoms, 4×4×4 k-mesh) to 60 s (53 atoms, 1 k-point, charged cell) on 4 vCPUs (Intel Xeon), summing to 2.9 min.", "The learned potential PET-MAD, relaxations and nudged elastic bands for a vacancy's hops, then single points of the smaller cell in PET-OMat (53 atoms, at least 1 path, minima and saddles relaxed again with 323 atoms): 62 s on 16 vCPUs (AMD EPYC).", "The learned potential PET-MAD, finite-difference Hessian to precondition DFT's steps, 2 runs (53 atoms): 39 to 40 s each on 4 vCPUs (AMD EPYC).", "Together these used 2.3 vCPU-hours."]}}